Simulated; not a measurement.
{"formula": "Ca2Ga3", "space_group": "Fdd2", "property": "electric field gradients and quadrupole couplings", "method": {"name": "r²SCAN", "program": "dft", "known_error": "In our tests on 74 crystals, 83 quadrupole couplings of various elements lay typically 10% from the measured ones, and within 25% four times in five, though small ones can be far off."}, "notes": ["The gradients are for atoms at rest. Vzz is the tensor's principal value of largest size. A coupling is the size of eQVzz/h, for the isotope's tabulated quadrupole moment Q (Stone, IAEA, INDC(NDS)-0833, 2021). A site's number counts its element's sites in the structure's order."], "caution": "Some of these results are doubtful; see the notes after them.", "structure": {"cell": {"a": 10.069, "b": 15.081, "c": 6.004}, "sites": [["Ca", "16b", 0.0804, 0.1979, 0], ["Ga", "8a", 0, 0, 0.2116], ["Ga", "16b", 0.0751, 0.1238, 0.5115]], "relaxed_in": "r²SCAN", "starting_structure": "a calculated one from the Alexandria database"}, "values": {"sites": {"Ca": {"Vzz_1e21_V_per_m2": -0.57, "asymmetry": 0.78, "isotope": "43Ca", "quadrupole_coupling_size_MHz": 0.561, "highest_NQR_line_MHz": 0.112}, "Ga1": {"Vzz_1e21_V_per_m2": -2.48, "asymmetry": 0.21, "Vzz_axis": "towards a neighbouring Ga", "isotope": "69Ga", "quadrupole_coupling_size_MHz": 10.3, "highest_NQR_line_MHz": 5.17}, "Ga2": {"Vzz_1e21_V_per_m2": -4.99, "asymmetry": 0.91, "Vzz_axis": "at 77° to its shortest bond (to Ga)", "isotope": "69Ga", "quadrupole_coupling_size_MHz": 20.6, "highest_NQR_line_MHz": 11.6}}}, "ground_state": {"method": "r²SCAN", "program": "dft", "energy_above_hull_meV_per_atom": 55, "magnetic_order": "none"}, "notes_on_the_results": {"notes": ["By Löwdin's projections, Ga1's p orbital along the axis of Vzz holds 0.77 electrons, and the two across it 0.80 each on average; Ga2's p orbital along the axis of Vzz holds 0.90 electrons, and the two across it 0.71 each on average. These counts move charge from anions to cations, so they compare only between sites with like neighbours, and to about 0.03 electron. In our tests an imbalance of under 0.2 electron followed the gradient poorly.", "At Ca, a coarser mesh of k-points may change the gradient by up to a quarter, or by 0.04 × 10²¹ V/m² where it is small.", "Where the asymmetry is near 1, Vzz's sign and axis say little."]}, "run_times": {"this_property": ["r²SCAN single point with electric field gradients, 2 runs (10 atoms): 26 s (1,024 k-points) and 34 s (1,728 k-points) on 16 vCPUs (AMD EPYC).", "r²SCAN single point (10 atoms, 384 k-points): 45 s on 4 vCPUs (AMD EPYC).", "Together these used 19 vCPU-minutes."]}}